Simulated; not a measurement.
{"formula": "Fe3Ni2Rh", "space_group": "Cmmm", "property": "Bader charges", "method": {"name": "r²SCAN, with Bader's analysis of the density", "program": "our DFT code", "known_error": "In our tests on over 100 crystals, our DFT code's and VASP's mean charges of an element differed by 0.01 e in the median, and by about 0.3 e at most, in perchlorates, where our DFT code's match a calculation with all the electrons."}, "notes": ["Sites are numbered by element in the order of the structure's list, and are given only where an element's atoms differ by 0.05 e or more.", "A Bader charge is not an oxidation state: in a salt it's usually smaller, and in an alloy it also counts how the atoms share the space.", "Our own script averages the atoms' charges, and gives any maximum of the density on a bond between two like atoms of a non-metal or metalloid to those atoms.", "Electrons between the atoms, as in an electride, count as an atom's unless the density has a maximum there.", "The remaining notes are on the crystal's structure and ground state.", "r²SCAN puts the magnetic metals Cr, Fe and Co too low in energy beside many of their compounds, so one that has been made can seem unstable, most of all where that element is among its competing phases.", "r²SCAN can give a metal moments that are too large, or that the real one lacks, and can choose the wrong order."], "values": {"mean_charges_e": {"Fe": 0.42, "Ni": -0.31, "Rh": -0.65}, "charges_of_unlike_sites_e": {"Ni1": -0.37, "Ni2": -0.17, "Ni3": -0.35}, "mean_basin_volumes_Å3": {"Fe": 10.7, "Ni": 12.0, "Rh": 15.6}}, "structure": {"cell": {"a": 3.693, "b": 11.04, "c": 7.021}, "sites": [["Fe", "4k", 0, 0, 0.2411], ["Fe", "8n", 0, 0.3353, 0.2414], ["Ni", "2b", 0.5, 0, 0], ["Ni", "2c", 0.5, 0, 0.5], ["Ni", "4i", 0, 0.1671, 0], ["Rh", "4j", 0, 0.1616, 0.5]], "relaxed_in": "r²SCAN", "starting_structure": "a calculated one from the Alexandria database"}, "ground_state": {"method": "r²SCAN", "program": "our DFT code", "energy_above_hull_meV_per_atom": 74, "magnetic_order": "ferromagnetic"}, "run_times": {"this_property": ["Our DFT code, r²SCAN single point with Bader charges (12 atoms, 600 k-points, spin-polarised): 43 s on 16 vCPUs (AMD EPYC)."]}}